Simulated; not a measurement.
{"formula": "Li3Pt2As", "space_group": "I4_1/amd", "property": "electric field gradients and quadrupole couplings", "method": {"name": "r²SCAN", "program": "dft", "known_error": "In our tests on 74 crystals, 83 quadrupole couplings of various elements lay typically 10% from the measured ones, and within 25% four times in five, though small ones can be far off."}, "notes": ["The gradients are for atoms at rest. Vzz is the tensor's principal value of largest size. A coupling is the size of eQVzz/h, for the isotope's tabulated quadrupole moment Q (Stone, IAEA, INDC(NDS)-0833, 2021). A site's number counts its element's sites in the structure's order.", "Spin–orbit coupling is left out, which can move the gradients at and beside Pt. In our tests it moved some heavy elements' by next to nothing, and Bi's in Bi₂Se₃ by over half."], "caution": "Some of these results are doubtful; see the notes after them.", "values": {"sites": {"Li1": {"Vzz_1e21_V_per_m2": -0.05, "asymmetry": 0.0, "isotope": "7Li", "quadrupole_coupling_size_MHz": 0.049, "highest_NQR_line_MHz": 0.024}, "Li2": {"Vzz_1e21_V_per_m2": -0.11, "asymmetry": 0.91, "isotope": "7Li", "quadrupole_coupling_size_MHz": 0.111, "highest_NQR_line_MHz": 0.063}, "Pt": {"Vzz_1e21_V_per_m2": null}, "As": {"Vzz_1e21_V_per_m2": 4.59, "asymmetry": 0.0, "Vzz_axis": "along c", "isotope": "75As", "quadrupole_coupling_size_MHz": 34.5, "highest_NQR_line_MHz": 17.2}}}, "structure": {"origin_choice": 2, "cell": {"a": 3.917, "c": 21.072}, "sites": [["Li", "4a", 0, 0.75, 0.125], ["Li", "8e", 0, 0.25, 0.0401], ["Pt", "8e", 0, 0.25, 0.2046], ["As", "4b", 0, 0.25, 0.375]], "relaxed_in": "r²SCAN", "starting_structure": "a guess, made by putting other elements into another crystal's structure, and relaxing or resizing it with learned potentials"}, "ground_state": {"method": "r²SCAN", "program": "dft", "energy_above_hull_meV_per_atom": 0, "magnetic_order": "none"}, "notes_on_the_results": {"notes": ["In 10²¹ V/m², Vzz comes out as +24.2 (asymmetry 0.07) at Pt. That isn't given as a value, since it's what is left of large parts that cancel, on which our codes have disagreed.", "By Löwdin's projections, As's p orbital along the axis of Vzz holds 1.28 electrons, and the two across it 1.39 each on average. These counts move charge from anions to cations, so they compare only between sites with like neighbours, and to about 0.03 electron. In our tests an imbalance of under 0.2 electron followed the gradient poorly.", "At Li1 and Li2, a coarser mesh of k-points may change the gradient by up to a quarter, or by 0.04 × 10²¹ V/m² where it is small.", "Where the asymmetry is near 1, Vzz's sign and axis say little."]}, "run_times": {"this_property": ["r²SCAN single point with electric field gradients (12 atoms, 1,152 k-points): 5 s on 16 vCPUs (AMD EPYC).", "r²SCAN single point with electric field gradients (12 atoms, 675 k-points): 8 s on 4 vCPUs (AMD EPYC).", "r²SCAN single point (12 atoms, 675 k-points): 11 s on 4 vCPUs (AMD EPYC).", "Together these used 2.6 vCPU-minutes."]}}